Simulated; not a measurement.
{"formula": "GdYPBr2", "space_group": "P3m1", "property": "Mössbauer parameters", "of": {"nucleus": "155Gd"}, "method": {"name": "r²SCAN+rVV10", "program": "dft", "known_error": "In our tests its isomer shifts missed 17 measured ones by 0.02 mm/s on average, of a range of 0.7."}, "notes": ["The parameters are for atoms at rest. Velocities are for the γ ray of 86.5 keV. The coupling is eQVzz, for the ground level's tabulated quadrupole moment Q of +1270 mb (Stone, IAEA, INDC(NDS)-0833, 2021).", "The isomer shift is against a source in SmPd₃, from the density at the nucleus by a straight line that is fitted to the measured shifts of 17 sites. Thirteen of those sites are in closely related silicides, and none is in an oxide. In our tests on three metals, Vzz was 0.4 to 1.6 times the measured one.", "Spin–orbit coupling is left out, which can move the gradients at and beside Gd. In our tests it moved some heavy elements' by next to nothing, and Bi's in Bi₂Se₃ by over half.", "The gradients are those of the magnetic state, whose order, uneven filling of the orbitals or slight distortion can give a site a gradient or an asymmetry that the structure's symmetry forbids.", "The remaining notes are on the crystal's structure and ground state.", "Without a U, r²SCAN+rVV10 can turn an insulating oxide or halide with moments into a metal."], "caution": "Some of these results are doubtful; see the notes after them.", "values": {"sites": {"Gd": {"isomer_shift_mm_per_s": 0.58, "quadrupole_coupling_mm_per_s": 0.09, "Vzz_1e21_V_per_m2": 0.2, "asymmetry": 0.62, "Vzz_axis": "at 72° to its shortest bond (to P)"}}}, "structure": {"cell": {"a": 4.005, "c": 9.841}, "sites": [["Gd", "1a", 0, 0, 0], ["Y", "1b", "1/3", "2/3", 0.3117], ["P", "1c", "2/3", "1/3", 0.1582], ["Br", "1a", 0, 0, 0.4946], ["Br", "1b", "1/3", "2/3", 0.814]], "relaxed_in": "r²SCAN+rVV10", "starting_structure": "a calculated one from the Open Quantum Materials Database"}, "ground_state": {"method": "r²SCAN+rVV10", "program": "dft", "energy_above_hull_meV_per_atom": 0, "magnetic_order": "antiferromagnetic"}, "notes_on_the_results": {"notes": ["At Gd, a coarser mesh of k-points changes the quadrupole coupling by 0.02 mm/s.", "No hyperfine field is given, since in our tests at Eu and Gd its contact part was 3 to 8 times the whole measured field.", "The remaining notes are on the crystal's structure and ground state.", "The crystal's relaxation moved far from the starting structure.", "A non-collinear magnetic order, of which none was calculated, is likely to be lower.", "r²SCAN+rVV10 can choose the wrong magnetic order in a metal."]}, "run_times": {"this_property": ["r²SCAN+rVV10 single point with electric field gradients, 2 runs (20 atoms, spin-polarised): 2.3 min (144 k-points) and 4.0 min (336 k-points) on 16 vCPUs (Intel Xeon)."]}}